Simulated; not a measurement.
{"formula": "CoRuSe2", "space_group": "P-4m2", "property": "Bader charges", "method": {"name": "r²SCAN+rVV10, with Bader's analysis of the density", "program": "our DFT code", "known_error": "In our tests on over 100 crystals, our DFT code's and VASP's mean charges of an element differed by 0.01 e in the median, and by about 0.3 e at most, in perchlorates, where our DFT code's match a calculation with all the electrons."}, "notes": ["A Bader charge is not an oxidation state: in a salt it's usually smaller, and in an alloy it also counts how the atoms share the space.", "Our own script averages the atoms' charges, and gives any maximum of the density on a bond between two like atoms of a non-metal or metalloid to those atoms.", "Electrons between the atoms, as in an electride, count as an atom's unless the density has a maximum there.", "The remaining notes are on the crystal's structure and ground state.", "r²SCAN puts the magnetic metals Cr, Fe and Co too low in energy beside many of their compounds, so this crystal's energy above the hull may be too high."], "structure": {"cell": {"a": 3.769, "c": 5.356}, "sites": [["Co", "1a", 0, 0, 0], ["Ru", "1b", 0.5, 0.5, 0], ["Se", "2g", 0, 0.5, 0.2638]], "relaxed_in": "r²SCAN+rVV10", "starting_structure": "a calculated one from the Alexandria database"}, "values": {"mean_charges_e": {"Co": 0.33, "Ru": 0.21, "Se": -0.27}, "mean_basin_volumes_Å3": {"Co": 12.0, "Ru": 16.7, "Se": 23.7}}, "ground_state": {"method": "r²SCAN+rVV10", "program": "our DFT code", "energy_above_hull_meV_per_atom": 218, "magnetic_order": "none"}, "run_times": {"this_property": ["Our DFT code, r²SCAN+rVV10 single point with Bader charges (4 atoms, 2,704 k-points): 31 s on 4 vCPUs (AMD EPYC)."]}}